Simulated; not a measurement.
{"formula": "NiPtO4", "space_group": "Cmmm", "property": "relaxed structure and formation energy", "method": {"name": "r²SCAN+U (U = 2.4 eV on Ni)", "program": "our DFT code", "known_error": "On oxides and halides with a U in our tests, it missed measured formation enthalpies by 0.03 eV per atom and volumes by 1% on average. Its competing phases and elements may have used any of our builds. Put on one zero, their energies agreed within 0.13 meV per atom in nine of ten, but about one magnetic run in fifty ended in another state."}, "notes": ["A learned potential took the relaxation's first steps, and DFT finished it. No distortion of lower symmetry was looked for, except any that an order of spins or orbitals brings, so the crystal may be unstable against one.", "The values with spin–orbit coupling rest on a further run, with no atom moved and the spins started along c. All the others leave it out. In our tests on six compounds, our DFT code and VASP differed by 0.01 eV per atom on average in the coupling's effect on the formation energy.", "The hull is built from a list of measured and predicted phases of these elements, in the same method. Most of those were relaxed by a learned potential and then loosely by DFT, which in a few left the potential's cell as it was.", "The energies of the metals with a U, and of O₂, F₂ and Cl₂, each have a shift that is fitted to measured formation enthalpies.", "A label such as O1 counts that element's sites, in the structure's order.", "The formation energy is relative to Ni's fitted energy, fcc Pt and O₂'s fitted energy.", "Our list of phases has no other structure of this formula, so none was compared.", "The magnetic orders were compared without spin–orbit coupling, which is strong on Pt, and can change which is lowest.", "r²SCAN+U can choose the wrong magnetic order, or give one to a crystal that really has none."], "caution": "Some of these results are doubtful; see the notes after them.", "values": {"formation_energy_eV_per_atom": -0.737, "energy_above_hull_meV_per_atom": 41, "band_gap_eV": 0.0, "states_at_fermi_level_per_eV_per_atom": 0.11, "unenhanced_sommerfeld_coefficient_mJ_per_K2_per_mol_of_atoms": 0.26, "density_g_per_cm3": 8.42, "volume_Å3_per_atom": 10.45, "magnetic_order": "antiferromagnetic", "kind_of_order_is_decided_in_this_method": false, "net_moment_μB_per_formula_unit": 0.0, "formation_energy_with_spin_orbit_eV_per_atom": -0.756, "band_gap_with_spin_orbit_eV": 0.0, "states_at_fermi_level_with_spin_orbit_per_eV_per_atom": 0.14, "dimensions_of_bonding": 3, "is_polar": false, "nearest_neighbours_Å": {"Pt–O": 1.91, "Ni–O": 1.96}, "neighbours": {"Ni": "6 O (4 at 1.96 and 2 at 2.03 Å) [NiO₆ octahedron, angles 77 to 103°]", "Pt": "6 O (2 at 1.91 and 4 at 1.97 Å) [PtO₆ octahedron, angles 78 to 102°]", "O1": "1 Pt at 1.91 Å and 2 Ni at 1.96 Å", "O2": "2 Pt at 1.97 Å and 1 Ni at 2.03 Å"}, "shortest_distances_of_other_pairs_Å": {"Ni–Ni": 3.06, "Pt–Pt": 3.06, "Ni–Pt": 3.48}, "lowest_mixture_of_other_formulas": [{"formula": "PtO2", "space_group": "Pnnm", "share_of_atoms": 0.5, "formation_energy_eV_per_atom": -0.724, "structure_is_from": "the Materials Project"}, {"formula": "Ni7O8", "space_group": "Fm-3m", "share_of_atoms": 0.357, "formation_energy_eV_per_atom": -1.166, "structure_is_from": "our own calculations"}, {"formula": "O2", "share_of_atoms": 0.143}], "energy_above_that_mixture_meV_per_atom": 41}, "structure": {"cell": {"a": 6.255, "b": 6.547, "c": 3.062}, "sites": [["Ni", "2a", 0, 0, 0], ["Pt", "2c", 0.5, 0, 0.5], ["O", "4h", 0.1945, 0, 0.5], ["O", "4i", 0, 0.31, 0]], "relaxed_in": "r²SCAN+U (U = 2.4 eV on Ni)", "before_relaxation": {"source": "a calculated one from the Open Quantum Materials Database", "space_group": "P2/m", "cell": {"a": 4.273, "b": 3.066, "c": 4.684, "beta": 91.86}, "sites": [["Ni", "1a", 0, 0, 0], ["Pt", "1h", 0.5, 0.5, 0.5], ["O", "2m", 0.2614, 0, 0.6518], ["O", "2n", 0.2382, 0.5, 0.1558]]}}, "notes_on_the_results": {"notes": ["The states at the Fermi level are averaged over about 0.1 eV. Its bands overlap so little that this average may be what gives it most of them, so they and the Sommerfeld coefficient are only rough.", "The crystal's relaxation began in space group P2/m with 6 atoms in the primitive cell, and ended within 0.03 Å of the higher symmetry of space group Cmmm.", "Through its 6 O, Ni shares edges with 2 Ni, and corners with 8 Pt. Through its 6 O, Pt shares edges with 2 Pt, and corners with 8 Ni.", "The relaxed crystal is itself among the listed phases, one from OQMD.", "The magnetic order is undecided, since the lowest states are too close to rank with confidence.", "In its magnetic order, a distortion shifts atoms by up to 0.04 Å, which is averaged out in the structure that is given.", "Occupations of the d shells' natural orbitals, out of 1 for each spin, with U = 2.4 eV on Ni: Ni, majority 1.00, 0.99 × 2, 0.98, 0.87 and minority 0.99, 0.97, 0.96, 0.22, 0.18.", "The electrons with a U may settle in several states, and this is the lowest that a search found in this cell.", "Any gap is under 0.05 eV, as the valence and conduction bands touch or nearly do.", "With spin–orbit coupling it has no gap, as the valence and conduction bands overlap by at least 0.04 eV. Without it there is none, as they touch.", "The crystal comes out as a metal with its U, which suits insulators: a U favours moments, and an order of charges or orbitals that would open a gap can be missed."]}, "run_times": {"relaxation_and_ground_state": ["The learned potential PET-OMat, first guess at the structure, which DFT may not use (6 atoms): 13 s on 4 vCPUs (AMD EPYC).", "Our DFT code, r²SCAN+U single point, 18 runs: from 8 s (6 atoms, 280 k-points, light settings) to 24 s (12 atoms, 150 k-points, spin-polarised, light settings) on 4 vCPUs (AMD EPYC), summing to 4.5 min.", "Our DFT code, r²SCAN+U single point, 6 runs (spin-polarised): from 12 s (12 atoms, 160 k-points, light settings) to 30 s (12 atoms, 704 k-points) on 16 vCPUs (AMD EPYC), summing to 1.8 min.", "Our DFT code, r²SCAN+U search for the lowest filling of the orbitals, 2 runs (spin-polarised, light settings): 10 s (24 atoms, 15 k-points) and 21 s (6 atoms, 48 k-points) on 4 vCPUs (AMD EPYC).", "Our DFT code, r²SCAN+U relaxation, 10 runs: from 17 s (6 atoms, 576 k-points, 9 steps) to 90 s (24 atoms, 144 k-points, spin-polarised, 10 steps) on 16 vCPUs, summing to 7.4 min.", "Our DFT code, r²SCAN+U single point with band energies, 2 runs (24 atoms, 360 k-points, spin-polarised): 39 s (bands at 30 k-points) and 93 s (bands at 263 k-points) on 16 vCPUs (AMD EPYC).", "Our DFT code, r²SCAN+U single point with density of states (24 atoms, 84 k-points, 672-point k-mesh for the density of states, spin-polarised): 50 s on 16 vCPUs (AMD EPYC).", "Our DFT code, r²SCAN+U+SOC single point with density of states (24 atoms, 84 k-points, 672-point k-mesh for the density of states): 11 min on 16 vCPUs (AMD EPYC).", "Our DFT code, r²SCAN+U+SOC single point with band energies (24 atoms, 84 k-points, bands at 14 k-points): 52 s on 16 vCPUs (AMD EPYC).", "Together these used 6.7 vCPU-hours."]}}